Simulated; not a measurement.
{"formula": "Na2Y2O(BO3)2", "space_group": "P2_1/c", "property": "spin–orbit splittings at the band edges", "method": {"name": "r²SCAN with spin–orbit coupling", "program": "dft", "known_error": "In our tests on 11 semiconductors with no atom heavier than tellurium, r²SCAN's split-off energies were typically 5% under the measured ones (in Carrier and Wei, arXiv:cond-mat/0403409), while its gaps are usually too narrow, and its spin splittings have had only one test against measurement (Sakano et al., arXiv:1205.3005)."}, "notes": ["The bands, and so the gap, were made self-consistent with spin–orbit coupling, with no atom moved.", "The crystal has an inversion, which with time reversal keeps every level twofold, so no band's spins are split.", "Coordinates of k are in the reciprocal axes of the conventional cell.", "The remaining notes are on the crystal's structure and ground state.", "The gap in r²SCAN is typically 20 to 30% too narrow, by our tests."], "values": {"r²SCAN_gap_without_the_coupling_eV": 5.12, "r²SCAN_gap_with_the_coupling_eV": 5.12, "valence_top_at": "near k = (0.38, 0.42, −0.46)", "conduction_bottom_at": "Γ", "valence_spin_splitting_meV": 0, "valence_spin_splitting_coefficient_α_eV_Å": 0, "conduction_spin_splitting_meV": 0, "conduction_spin_splitting_coefficient_α_eV_Å": 0}, "structure": {"cell": {"a": 10.571, "b": 6.221, "c": 10.218, "beta": 117.8}, "sites": [["Na", "4e", 0.0237, 0.0581, 0.261], ["Na", "4e", 0.1101, 0.7318, 0.0484], ["Y", "4e", 0.3161, 0.0811, 0.9128], ["Y", "4e", 0.484, 0.5403, 0.1822], ["B", "4e", 0.1837, 0.2477, 0.5805], ["B", "4e", 0.2914, 0.6522, 0.851], ["O", "4e", 0.1019, 0.1648, 0.9438], ["O", "4e", 0.1301, 0.1468, 0.6629], ["O", "4e", 0.1832, 0.7549, 0.3659], ["O", "4e", 0.3325, 0.2373, 0.1338], ["O", "4e", 0.3492, 0.7422, 0.2709], ["O", "4e", 0.3508, 0.0431, 0.4135], ["O", "4e", 0.4737, 0.6243, 0.5969]], "relaxed_in": "r²SCAN", "starting_structure": "a measured one from the Crystallography Open Database"}, "ground_state": {"method": "r²SCAN", "program": "dft", "energy_above_hull_meV_per_atom": 0, "magnetic_order": "none"}, "notes_on_the_results": {"notes": ["Without the coupling, neither edge is a threefold level that lies clear of the other bands, so no split-off energy is given."]}, "run_times": {"this_property": ["r²SCAN+SOC single point with band energies (52 atoms, 24 k-points, with a search for the band edges over many further k-points): 50 s on 16 vCPUs (AMD EPYC)."]}}